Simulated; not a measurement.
{"formula": "YbAuSi", "space_group": "Imm2", "property": "relaxed structure and formation energy", "method": {"name": "r²SCAN", "program": "our DFT code", "known_error": "On alloys and other crystals with few anions or none in our tests, it missed measured formation enthalpies by 0.05 eV per atom and volumes by 1.5% on average."}, "notes": ["A learned potential took the relaxation's first steps, and DFT finished it. No distortion of lower symmetry was looked for, except any that an order of spins or orbitals brings, so the crystal may be unstable against one.", "The hull is built from a list of measured and predicted phases of these elements, in the same method. Most of those were relaxed by a learned potential and then loosely by DFT, which in a few left the potential's cell as it was.", "In our tests the cohesive energies of 22 transition metals missed by 0.4 eV per atom on average, and a compound carries its elements' errors in proportion.", "The states at the Fermi level are averaged over about 0.1 eV.", "A label such as Yb1 counts that element's sites, in the structure's order.", "The formation energy is relative to fcc Yb, fcc Au and diamond Si.", "r²SCAN binds trivalent Yb too weakly, by about 0.6 eV for each Yb atom beyond its usual error, and divalent YbCl₂ by 0.4, in our tests against measurement. It also puts Yb's filled 4f levels too high, which narrows the gap of a compound of divalent Yb or closes it."], "caution": "Some of these results are doubtful; see the notes after them.", "structure": {"cell": {"a": 4.4, "b": 7.039, "c": 7.563}, "sites": [["Yb", "2a", 0, 0, 0], ["Yb", "2b", 0, 0.5, 0.07], ["Au", "4d", 0, 0.2231, 0.3706], ["Si", "4d", 0, 0.3165, 0.7014]], "relaxed_in": "r²SCAN", "before_relaxation": {"source": "a measured one from the Crystallography Open Database", "space_group": "Imm2", "cell": {"a": 4.397, "b": 7.023, "c": 7.572}, "sites": [["Yb", "2a", 0, 0, 0], ["Yb", "2b", 0, 0.5, 0.0706], ["Au", "4d", 0, 0.2218, 0.3686], ["Si", "4d", 0, 0.315, 0.7039]]}}, "values": {"formation_energy_eV_per_atom": -0.814, "energy_above_hull_meV_per_atom": 0, "cohesive_energy_eV_per_atom": 4.19, "band_gap_eV": 0.0, "states_at_fermi_level_per_eV_per_atom": 0.52, "unenhanced_sommerfeld_coefficient_mJ_per_K2_per_mol_of_atoms": 1.23, "density_g_per_cm3": 11.29, "volume_Å3_per_atom": 19.52, "magnetic_order": "none", "formation_energy_with_spin_orbit_eV_per_atom": -0.848, "band_gap_with_spin_orbit_eV": 0.0, "states_at_fermi_level_with_spin_orbit_per_eV_per_atom": 1.14, "dimensions_of_bonding": 3, "is_polar": true, "nearest_neighbours_Å": {"Au–Si": 2.56, "Yb–Si": 2.97, "Yb–Au": 2.99}, "neighbours": {"Yb1": "6 Si (4 at 2.97 and 2 at 3.17 Å), 6 Au (4 at 3.10 and 2 at 3.21 Å) and 2 Yb at 3.56 Å", "Yb2": "6 Au (2 at 2.99 and 4 at 3.10 Å), 6 Si (2 at 3.07 and 4 at 3.29 Å) and 2 Yb at 3.56 Å", "Au": "3 Si (2 at 2.56 and 1 at 2.59 Å), 6 Yb (1 at 2.99, 4 at 3.10 and 1 at 3.21 Å) and 1 Au at 3.14 Å", "Si": "3 Au (2 at 2.56 and 1 at 2.59 Å), 1 Si at 2.58 Å and 6 Yb at 2.97 to 3.29 Å"}, "lowest_mixture_of_other_formulas": [{"formula": "Yb2AuSi3", "space_group": "Fmmm", "share_of_atoms": 0.5, "formation_energy_eV_per_atom": -0.756, "structure_is_from": "OQMD"}, {"formula": "Yb2Au3Si", "space_group": "Cm", "share_of_atoms": 0.5, "formation_energy_eV_per_atom": -0.829, "structure_is_by_analogy": true}], "energy_above_that_mixture_meV_per_atom": -22}, "measured": ["Measured at an unlisted temperature: a = 4.397 Å, b = 7.023 Å and c = 7.572 Å (Zeitschrift für Kristallographie 214, 108, 1999; COD 8103429). The relaxed volume is 0.2% larger. In the measured cell, the relaxed fractional coordinates put every atom within 0.02 Å of its measured place.", "Measured: volume 19.49 Å³/atom (diffraction)."], "notes_on_the_results": {"notes": ["The values with spin–orbit coupling rest on a further run, with no atom moved. All the others leave it out. In our tests on six compounds, our DFT code and VASP differed by 0.01 eV per atom on average in the coupling's effect on the formation energy. The coupling's change in the states at the Fermi level is so large that it may come from a sharp peak in the density of states, and is then unreliable.", "By an estimate, a mixture with Yb₅Au₆Si₄ (structure by analogy, space group Cm), which is not calculated here, lies about 8 meV per atom below the lowest calculated mixture of competing phases. The estimate rests on a stored DFT result in our DFT code's r²SCAN.", "Another structure of this formula, in space group Imm2 too, lies 1 meV per atom above the crystal, which counts as a tie, and has nearly the same volume.", "The relaxed crystal is itself among the listed phases, one from the Materials Project, and the Materials Project or the COD lists a sample in its space group.", "No lower state came from starting with parallel or opposed spins."]}, "run_times": {"relaxation_and_ground_state": ["Our DFT code, r²SCAN single point, 11 runs: from 18 s (6 atoms, 320 k-points, light settings) to 2.0 min (6 atoms, 288 k-points, spin-polarised, light settings) on 4 vCPUs (AMD EPYC), summing to 12 min.", "Our DFT code, r²SCAN single point, 2 runs (12 atoms, spin-polarised, light settings): 43 s (160 k-points) and 48 s (180 k-points) on 16 vCPUs (AMD EPYC).", "Our DFT code, r²SCAN relaxation (6 atoms, 320 k-points, 8 steps): 2.5 min on 4 vCPUs (AMD EPYC).", "Our DFT code, r²SCAN single point with band energies (6 atoms, 360 k-points, bands at 317 k-points): 20 s on 16 vCPUs (AMD EPYC).", "Our DFT code, r²SCAN single point with density of states (6 atoms, 192 k-points, 1,536-point k-mesh for the density of states): 36 s on 4 vCPUs (AMD EPYC).", "Our DFT code, r²SCAN+SOC single point with density of states (6 atoms, 192 k-points, 1,536-point k-mesh for the density of states): 72 s on 16 vCPUs (AMD EPYC).", "Together these used 1.8 vCPU-hours."]}}